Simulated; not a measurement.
{"formula": "Y2Ni2Au", "space_group": "P4/mbm", "property": "orbital make-up of the electronic states", "method": {"name": "r²SCAN, with Löwdin's projections of the states", "program": "our DFT code", "known_error": "In our tests on 61 crystals, our DFT code and VASP agreed within 0.05 eV on a centre and 1 point on a share nine times in ten, but another choice of orbitals often changes a share by 10 to 60% of itself, and typically moves a centre by 0.1 eV, or by 0.3 for an early metal's d and 0.7 for a metal's p."}, "notes": ["Our DFT code projects the states on free atoms' orbitals, made orthogonal by Löwdin's method, and our own script averages over energy, so counts and shares are approximate.", "A shell's centre is the mean energy of the middle 80% of its filled states, over all its element's atoms, and its marks are the means around their 10% and 90% points. Its count includes its share of the bonds, so a formally empty shell has one too.", "Energies are from the Fermi level, and states are counted down to −12 eV, or −17 for Y 4d. A shell may have gaps between its marks, so its centre is a mean and needn't be a level. Weight in a distant band can pull a mark far out, and the centre too.", "Densities of states are of both spins, and are converged to about 5%, except beside narrow peaks and in dips. Those at the Fermi level are averaged over about 0.1 eV, so beside a steep edge they take in its tail.", "The rest of the states lies in shells that aren't named, such as most elements' outer s, or in no orbital, as between the atoms. Most metals' empty p shells aren't projected on, so their neighbours' counts and shares take in part of that weight.", "The d shell of Y is wide enough to take in part of the neighbours' states, so its weight in the filled states and at the Fermi level can be too high.", "These states are calculated without spin–orbit coupling, which would split Au 5d."], "caution": "The crystal's structure or ground state is in some doubt; see the notes after the results.", "values": {"filled_shells": {"Y 4d": {"electrons_per_atom": 2.2, "centre_eV": -2.48, "lower_mark_eV": -5.1, "upper_mark_eV": -0.4}, "Ni 3d": {"electrons_per_atom": 8.9, "centre_eV": -1.84, "lower_mark_eV": -2.8, "upper_mark_eV": -0.9}, "Au 5d": {"electrons_per_atom": 9.6, "centre_eV": -4.89, "lower_mark_eV": -5.3, "upper_mark_eV": -3.7}}, "states_at_the_fermi_level_per_eV_per_atom": 0.73, "mean_states_per_eV_per_atom_in_ranges_from_the_fermi_level": {"−1.5 to 0 eV": 1.04, "−0.3 to 0 eV": 0.62, "0 to 0.3 eV": 0.74, "0 to 1.5 eV": 0.72}, "shares_at_the_fermi_level_percent": {"Y 4d": 48, "Ni 3d": 26, "Au 5d": 2, "the rest": 24}, "states_at_the_fermi_level_per_eV_per_atom_of_its_element": {"Y 4d": 0.86, "Ni 3d": 0.47, "Au 5d": 0.091}}, "structure": {"cell": {"a": 7.149, "c": 3.677}, "sites": [["Y", "4g", 0.1808, 0.6808, 0], ["Ni", "4h", 0.3831, 0.8831, 0.5], ["Au", "2b", 0, 0, 0.5]], "relaxed_in": "r²SCAN", "starting_structure": "a calculated one from the Alexandria database"}, "ground_state": {"method": "r²SCAN", "program": "our DFT code", "energy_above_hull_meV_per_atom": 60, "magnetic_order": "none"}, "notes_on_the_results": {"notes": ["Within 1.5 eV of the Fermi level the density of states, per eV and atom and averaged over about 0.1 eV, is highest (2.39) at −1.40 eV. It stays above half of that from −2.88 to −1.02 eV, which reaches beyond those 1.5 eV. Within 1.5 eV of the Fermi level it is lowest (0.51) at −0.30 eV.", "The remaining notes are on the crystal's structure and ground state.", "Another structure of this formula, one from Alexandria in space group Cmmm, lies 43 meV per atom below the crystal."]}, "run_times": {"this_property": ["Our DFT code, r²SCAN single point with density of states (10 atoms, 250 k-points, 1,458-point k-mesh for the density of states): 25 s on 16 vCPUs (Intel Xeon)."]}}